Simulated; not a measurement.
{"material": "amorphous Hf₅₈Al₄₂ oxynitride with 43% N", "family": "amorphous high-κ oxides", "design": {"base": "Hf", "second": "Al", "second_percent": 42, "third": null, "third_percent": 0, "fourth": null, "fourth_percent": 0, "nitrogen": 43}, "nominal_atomic_percent": {"Al": 16.98, "Hf": 23.45, "N": 25.61, "O": 33.95}, "method": "One cell of this glass, which learned potentials quenched from the melt and DFT then relaxed. One cell's values scatter about the glass's. Springs kept the hot anions from pairing. So fast a quench leaves more disorder than a real glass has, and the composition may really crystallise or unmix. VASP then calculated the cells in r²SCAN+rVV10 at one k-point, without spin. A cell counts as relaxed if no force is over 0.15 eV/Å. A learned potential proposes how the ions follow a strain or a field, and directions in which it slides are pinned. That can leave one cell's modulus a fifth too high. The moduli are Voigt's averages, an upper bound. Neighbours are counted within 1.32 times the cation's usual distance to its three nearest anions, and their means are over the cations. The mean bond length averages each kind of bond's median. The formation energy is from the elements' crystals and molecules, whose runs had their own cutoff and k-meshes, with no correction. The electrons' responses are plain r²SCAN's. The spectrum is of independent electrons on a finer mesh, with the empty bands raised by HSE06's shift. Tauc's line is fitted where α is 30,000 to 200,000 per cm, and no gap is given where it ends well below the cells' lowest transitions. The index is at 633 nm, from ε∞ in a finite field, with that spectrum's dispersion.", "check_against_measurements": {"summary": "Against measurements on dense films and bulk glasses of oxides and oxynitrides, this method's mean error, and its root-mean-square error in a change, were: density 1% low and 5% (45 cases); Young's modulus 18% low and 21% (29 cases); index 1% high and 3% (34 cases); dielectric constant κ 3% low and 37% (76 cases); Tauc gap 13% low and 23% (31 cases, and 1 with no value). Over amorphous materials of all sorts, they were 1% high and 2% for 50 bond lengths, and 1% high and 13% for 53 coordination numbers. No formation energy or thermal conductivity was compared.", "properties": {"density": {"bar": "met", "least_change_taken_as_resolved": "12%"}, "Young's modulus": {"bar": "missed, with an error in a change of 21% (23% among films), against a bar of 11% and 64% for predicting no change", "least_change_taken_as_resolved": "26%"}, "refractive index": {"bar": "missed, with an error in a change of 4.1% among films, against a bar of 3.5% and 19% for predicting no change", "least_change_taken_as_resolved": "7%"}, "dielectric constant κ": {"bar": "missed, with an error in a change of 37% (45% among films), against a bar of 15% and 90% for predicting no change", "least_change_taken_as_resolved": "57%"}, "Tauc gap": {"bar": "missed, with an error in a change of 23%, against a bar of 9% and 39% for predicting no change", "least_change_taken_as_resolved": "26%"}, "mean bond length": {"bar": "missed, with an error in a change of 2.7% among films, against a bar of 2% and 22% for predicting no change", "least_change_taken_as_resolved": "4%"}, "mean coordination number": {"bar": "missed, with an error in a change of 13% (15% among films), against a bar of 10% and 69% for predicting no change", "least_change_taken_as_resolved": "17%"}}}, "atoms_in_the_cell": {"Al": 17, "Hf": 25, "N": 27, "O": 35}, "density_g_per_cm3": 7.787, "youngs_modulus_gpa": 167.81, "mean_coordination": 5.167, "mean_bond_length_angstrom": 2.029, "formation_energy_ev_per_atom": -2.623, "static_dielectric_constant": 17.81, "refractive_index": 2.253, "tauc_gap_ev": 3.938, "bulk_modulus_gpa": 150.933, "shear_modulus_gpa": 63.821, "electronic_dielectric_constant": 4.836, "hse06_gap_between_levels_at_gamma_ev": 3.714, "failures": [], "structure_from_the_learned_potential": {"cubic_cell_side_angstrom": 10.763, "positions_angstrom": {"Al": [[3.316, 6.29, 0.381], [1.872, 5.867, 7.02], [9.679, 9.677, 10.044], [4.779, 1.505, 7.269], [9.279, 6.853, 8.56], [10.443, 1.49, 0.516], [1.28, 4.877, 4.162], [10.439, 8.974, 2.341], [4.189, 2.41, 9.757], [1.252, 2.618, 6.483], [8.829, 4.276, 10.087], [8.173, 10.315, 1.953], [4.414, 7.528, 6.313], [1.106, 7.138, 9.665], [10.163, 6.514, 5.3], [4.112, 4.99, 8.041], [2.717, 10.277, 5.946]], "Hf": [[0.9, 4.052, 9.567], [8.923, 9.234, 5.218], [6.922, 3.108, 4.623], [5.582, 8.643, 1.609], [3.357, 1.995, 4.655], [6.116, 4.449, 0.758], [6.018, 6.851, 9.174], [4.756, 5.446, 3.406], [2.356, 0.028, 2.054], [8.047, 6.612, 2.649], [10.685, 5.479, 1.471], [8.739, 3.092, 2.054], [2.912, 8.067, 3.447], [10.741, 1.144, 4.018], [6.986, 9.516, 7.775], [5.577, 1.51, 2.006], [5.552, 10.165, 4.597], [1.824, 0.938, 9.138], [2.63, 3.288, 1.502], [6.854, 3.788, 7.88], [9.705, 1.331, 7.933], [3.876, 9.288, 9.4], [7.179, 6.201, 5.855], [0.345, 8.991, 7.423], [7.124, 1.097, 10.079]], "N": [[6.732, 3.203, 2.361], [6.499, 10.678, 1.163], [1.858, 0.447, 4.56], [5.037, 8.45, 7.796], [1.525, 5.746, 0.15], [0.694, 1.283, 2.037], [4.35, 0.402, 5.805], [2.487, 2.706, 10.329], [4.124, 4.686, 1.512], [10.262, 3.364, 0.369], [9.34, 10.118, 7.045], [10.386, 8.22, 9.284], [5.905, 5.681, 7.39], [5.399, 8.484, 10.4], [10.062, 5.396, 9.298], [6.952, 9.216, 5.743], [7.091, 4.993, 9.751], [5.632, 2.434, 0.06], [8.57, 5.03, 1.367], [8.278, 2.553, 8.942], [4.305, 9.649, 2.97], [10.64, 0.464, 9.73], [1.442, 8.967, 2.532], [3.582, 1.76, 2.516], [1.938, 10.213, 7.63], [0.659, 2.47, 8.206], [9.46, 10.268, 3.52]], "O": [[2.688, 10.542, 0.04], [6.366, 1.091, 3.934], [5.344, 7.018, 4.837], [3.022, 2.329, 6.689], [1.191, 4.243, 2.477], [7.43, 8.628, 2.497], [1.629, 3.214, 4.786], [2.776, 5.964, 3.923], [6.176, 6.399, 1.852], [9.085, 6.575, 6.796], [8.584, 7.243, 4.539], [10.476, 1.777, 6.004], [4.791, 3.673, 4.385], [9.861, 7.336, 1.912], [0.023, 8.211, 5.527], [3.209, 8.6, 5.463], [6.149, 2.427, 6.413], [0.736, 5.404, 5.845], [1.357, 7.232, 7.863], [3.537, 6.045, 6.65], [4.798, 3.318, 8.334], [8.105, 10.207, 9.477], [6.973, 5.22, 4.039], [4.356, 5.706, 9.738], [3.942, 0.882, 8.832], [7.854, 4.263, 6.158], [6.234, 0.584, 8.252], [2.315, 4.671, 8.206], [3.86, 7.289, 1.828], [9.539, 9.672, 0.998], [10.453, 5.664, 3.703], [2.711, 7.834, 10.074], [8.958, 2.587, 3.937], [7.726, 7.738, 8.607], [8.668, 1.302, 1.023]]}}, "structure_relaxed_by_dft": {"cubic_cell_side_angstrom": 10.77, "positions_angstrom": {"Al": [[3.312, 6.282, 0.393], [1.885, 5.865, 7.023], [9.7, 9.689, 10.044], [4.787, 1.501, 7.279], [9.284, 6.859, 8.561], [10.446, 1.498, 0.507], [1.285, 4.883, 4.173], [10.437, 8.964, 2.335], [4.207, 2.41, 9.771], [1.269, 2.624, 6.501], [8.843, 4.287, 10.087], [8.177, 10.316, 1.946], [4.394, 7.547, 6.313], [1.114, 7.15, 9.677], [10.159, 6.509, 5.305], [4.129, 4.99, 8.051], [2.72, 10.287, 5.946]], "Hf": [[0.884, 4.068, 9.553], [8.938, 9.231, 5.223], [6.91, 3.129, 4.614], [5.582, 8.642, 1.594], [3.392, 1.999, 4.666], [6.13, 4.451, 0.763], [6.025, 6.852, 9.186], [4.746, 5.477, 3.397], [2.336, 0.039, 2.071], [8.037, 6.613, 2.652], [10.692, 5.486, 1.488], [8.77, 3.08, 2.069], [2.907, 8.076, 3.448], [10.743, 1.131, 4.037], [6.983, 9.515, 7.791], [5.572, 1.502, 2.009], [5.566, 10.152, 4.598], [1.832, 0.957, 9.145], [2.618, 3.281, 1.502], [6.872, 3.797, 7.872], [9.703, 1.328, 7.942], [3.865, 9.315, 9.394], [7.167, 6.229, 5.857], [0.368, 8.982, 7.418], [7.132, 1.085, 10.084]], "N": [[6.754, 3.193, 2.357], [6.507, 10.671, 1.169], [1.868, 0.448, 4.542], [5.043, 8.448, 7.796], [1.513, 5.764, 0.163], [0.674, 1.305, 2.05], [4.366, 0.382, 5.816], [2.497, 2.71, 10.332], [4.115, 4.684, 1.522], [10.285, 3.37, 0.359], [9.373, 10.121, 7.046], [10.399, 8.226, 9.284], [5.91, 5.676, 7.397], [5.408, 8.509, 10.385], [10.072, 5.397, 9.27], [6.97, 9.209, 5.754], [7.106, 4.999, 9.757], [5.648, 2.427, 0.075], [8.569, 5.025, 1.368], [8.286, 2.563, 8.976], [4.296, 9.659, 2.975], [10.652, 0.473, 9.73], [1.436, 8.967, 2.53], [3.574, 1.769, 2.526], [1.961, 10.212, 7.648], [0.652, 2.47, 8.221], [9.461, 10.267, 3.517]], "O": [[2.68, 10.555, 0.058], [6.334, 1.111, 3.954], [5.324, 7.057, 4.831], [3.025, 2.283, 6.722], [1.186, 4.236, 2.493], [7.437, 8.624, 2.484], [1.684, 3.24, 4.824], [2.763, 5.975, 3.92], [6.175, 6.405, 1.828], [9.08, 6.59, 6.795], [8.589, 7.243, 4.534], [10.504, 1.783, 6.014], [4.778, 3.685, 4.364], [9.851, 7.333, 1.908], [0.026, 8.199, 5.53], [3.182, 8.605, 5.468], [6.143, 2.438, 6.406], [0.735, 5.417, 5.85], [1.367, 7.228, 7.876], [3.551, 6.052, 6.664], [4.817, 3.313, 8.348], [8.134, 10.226, 9.461], [6.937, 5.248, 4.03], [4.363, 5.706, 9.759], [3.963, 0.861, 8.862], [7.844, 4.288, 6.144], [6.255, 0.597, 8.246], [2.329, 4.659, 8.206], [3.862, 7.283, 1.832], [9.546, 9.676, 0.992], [10.456, 5.665, 3.705], [2.719, 7.84, 10.086], [8.942, 2.588, 3.964], [7.736, 7.743, 8.629], [8.667, 1.304, 1.014]]}}, "run_times": ["melt and quench on the learned potential PET-MAD-S 1.6 (with VASP's single points, to correct its pressure), 6 runs (99 to 104 atoms): 4,081 to 8,728 s each on 4 vCPUs (AMD EPYC, Intel Xeon).", "r²SCAN+rVV10 relaxation in VASP, 6 runs (99 to 104 atoms): 301 to 1,185 s each on 16 vCPUs (AMD EPYC, Intel Xeon).", "r²SCAN response to a field in VASP, 4 runs (99 to 104 atoms): 1,291 to 1,638 s each on 16 vCPUs (AMD EPYC, Intel Xeon).", "r²SCAN+rVV10 force constants in VASP, 4 runs (99 to 104 atoms): 636 to 917 s each on 16 vCPUs (AMD EPYC).", "r²SCAN+rVV10 elastic constants in VASP, 6 runs (99 to 104 atoms): 848 to 1,551 s each on 16 vCPUs (AMD EPYC, Intel Xeon).", "HSE06 levels in VASP, 4 runs (99 to 104 atoms): 133 to 268 s each on 16 vCPUs (AMD EPYC, Intel Xeon).", "r²SCAN optical spectrum in VASP, 4 runs (99 to 104 atoms): 584 to 886 s each on 16 vCPUs (AMD EPYC, Intel Xeon)."]}